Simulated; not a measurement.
{"formula": "Ba2Mn(PO4)2", "space_group": "P2_1/c", "property": "orbital make-up of the electronic states", "method": {"name": "r²SCAN+U (U = 1.7 eV on Mn), with Löwdin's projections of the states", "program": "our DFT code", "known_error": "In our tests on eleven compounds of Cr to Ni, VASP's U, which acts on other orbitals than our DFT code's, gave the d states 1 to 9 points more of the valence edge, in one made the lowest empty state another band's, and moved the d states' centre up by up to 0.4 eV and the anion's p down by up to 0.6 in the five where those were compared, while another choice of orbitals often changes a share by 10 to 60% of itself."}, "notes": ["Our DFT code projects the states on free atoms' orbitals, made orthogonal by Löwdin's method, and our own script averages over energy, so counts and shares are approximate.", "A shell's centre is the mean energy of the middle 80% of its filled states, over all its element's atoms, and its marks are the means around their 10% and 90% points. Its count includes its share of the bonds, so a formally empty shell has one too.", "What a shell has below the lowest energy that is counted, as in the 2s bands of N, O and F, is left out, so its count can be short.", "Energies are from the valence-band top, and states are counted down to −12 eV, or −17 for Ba 5p. A shell may have gaps between its marks, so its centre is a mean and needn't be a level. Weight in a distant band can pull a mark far out, and the centre too.", "The U lowers the filled states of the shell that it acts on and raises the empty ones, so these figures depend on its size.", "The shares of the highest filled and the lowest empty state are means over any states that are degenerate with them. Those within 0.3 eV can differ, since a flatter band nearby can outweigh that state.", "The empty d shell of Ba is projected on for the shares, and not for the counts.", "The d shell of Ba is wide enough to take in part of the neighbours' states, so its weight in the filled states can be too high.", "These states are calculated without spin–orbit coupling, which would split Ba 5p.", "The remaining notes are on the crystal's structure and ground state.", "In our tests on oxides of divalent Mn or Ni, the gap in r²SCAN with a U was mostly too narrow, by up to 1.8 eV.", "r²SCAN+U can choose the wrong magnetic order, or give one to a crystal that really has none."], "caution": "Some of these results are doubtful; see the notes after them.", "structure": {"cell": {"a": 5.32, "b": 9.019, "c": 17.102, "beta": 107.84}, "sites": [["Ba", "4e", 0.0336, 0.1571, 0.2705], ["Ba", "4e", 0.1841, 0.7027, 0.9793], ["Mn", "4e", 0.4036, 0.017, 0.1364], ["P", "4e", 0.1828, 0.0951, 0.9219], ["P", "4e", 0.426, 0.1051, 0.6627], ["O", "4e", 0.1011, 0.6505, 0.6228], ["O", "4e", 0.216, 0.5604, 0.3878], ["O", "4e", 0.2281, 0.0964, 0.0142], ["O", "4e", 0.2611, 0.0339, 0.5811], ["O", "4e", 0.2797, 0.6145, 0.833], ["O", "4e", 0.313, 0.2384, 0.1692], ["O", "4e", 0.3819, 0.197, 0.8987], ["O", "4e", 0.4009, 0.0102, 0.7356]], "relaxed_in": "r²SCAN+U (U = 1.7 eV on Mn)", "starting_structure": "a measured one from the Crystallography Open Database"}, "values": {"filled_shells": {"Ba 5p": {"electrons_per_atom": 5.9, "centre_eV": -11.38, "lower_mark_eV": -11.6, "upper_mark_eV": -10.1}, "Mn 3d": {"electrons_per_atom": 5.2, "centre_eV": -2.06, "lower_mark_eV": -4.7, "upper_mark_eV": -0.2}, "P 3p": {"electrons_per_atom": 1.1, "centre_eV": -5.75, "lower_mark_eV": -6.4, "upper_mark_eV": -3.7}, "O 2p": {"electrons_per_atom": 5.2, "centre_eV": -3.52, "lower_mark_eV": -6.8, "upper_mark_eV": -1.4}}, "shares_within_0.3_eV_of_the_valence_band_top_percent": {"Mn 3d": 54, "O 2p": 39, "P 3p": 1, "Ba 5d": 1, "the rest": 5}, "shares_within_0.3_eV_of_the_conduction_band_bottom_percent": {"Ba 5d": 8, "Mn 3d": 4, "O 2p": 3, "the rest": 84}, "shares_of_the_highest_filled_state_percent": {"Mn 3d": 53, "O 2p": 41, "Ba 5d": 1, "the rest": 5}, "shares_of_the_lowest_empty_state_percent": {"Ba 5d": 6, "Mn 3d": 2, "O 2p": 1, "the rest": 90}}, "ground_state": {"method": "r²SCAN+U", "program": "our DFT code", "energy_above_hull_meV_per_atom": 0, "magnetic_order": "antiferromagnetic"}, "notes_on_the_results": {"notes": ["The highest energy at which Ba 5p holds most of the states is −11.12 eV, and the next band begins 2.45 eV above that.", "The rest of the states lies in shells that aren't named, such as most elements' outer s, or in no orbital, as between the atoms. At the conduction-band bottom it is so large that the named shells are a poor description. Most metals' empty p shells aren't projected on, so their neighbours' counts and shares take in part of that weight."]}, "run_times": {"this_property": ["Our DFT code, r²SCAN+U single point with density of states, 2 runs (104 atoms, 3×3×3 k-mesh, 144-point k-mesh for the density of states, spin-polarised): 19 to 20 min each on 16 vCPUs (AMD EPYC).", "Of these, the runs added for the analysis of the shells (methods run: r²SCAN+U) used 5.1 vCPU-hours.", "Of these, the runs added for the analysis of the band edges (methods run: r²SCAN+U) used 5.4 vCPU-hours.", "A calculation may also rest on runs that weren't added for it."]}}